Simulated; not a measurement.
{"formula": "TlSmSnBr6", "space_group": "P312", "property": "effective masses", "method": {"name": "r²SCAN+rVV10 without spin–orbit coupling or phonons, as the bare bands' conductivity masses, averaged over each edge's carriers at 300 K", "program": "Our DFT code and BoltzTraP2 26.3.1", "known_error": "Without spin–orbit coupling, masses in compounds of Tl, Pb, Bi, Po or At can be far off, and in our tests on two lead chalcogenides were about four times the measured ones or more."}, "notes": ["A carrier's mass is the harmonic mean over directions.", "The distance to the next band is the least at one k-point, among the states within 0.1 eV of the edge.", "Spin–orbit coupling on its heavy atoms can change the masses markedly.", "Real 4f levels, which are left out, can lie within the gap, and then take the place of a band edge.", "Coordinates of k are in the reciprocal axes of the conventional cell.", "The remaining notes are on the crystal's structure and ground state.", "Sm is calculated as trivalent, with its 4f electrons held in the core, so their moment and levels are left out. Its PAW file is pslibrary's, regenerated with an added f projector that was set by agreement with VASP.", "Sm's empty 4f level may really lie below the conduction band, and narrow the gap.", "The gap in r²SCAN+rVV10 is usually too narrow, unless a real 4f level lies inside it.", "With spin–orbit coupling a gap in r²SCAN+rVV10 is usually too narrow, so it needn't be nearer the real one than the gap without.", "The ground state's values with spin–orbit coupling are our DFT code's without it, plus the changes that VASP finds in r²SCAN, since our DFT code can't add it with our PAW files that hold 4f electrons in the core."], "caution": "Some of these results are doubtful; see the notes after them.", "values": {"electron_mass_mₑ": 2.3, "electron_masses_by_direction_mₑ": {"in the ab plane": 2.5, "along c": 1.9}, "electron_density_of_states_mass_mₑ": 7.5, "effective_density_of_conduction_states_at_300_K_per_cm3": 5.1e+20, "conduction_bottom_at": "near k = (0.53, −0.24, 0.12)", "distance_to_the_next_conduction_band_eV": 0.01, "hole_mass_mₑ": 2.1, "hole_masses_by_direction_mₑ": {"in the ab plane": 1.7, "along c": 3.4}, "hole_density_of_states_mass_mₑ": 2.1, "effective_density_of_valence_states_at_300_K_per_cm3": 7.6e+19, "valence_top_at": "Γ", "distance_to_the_next_valence_band_eV": 0.92}, "structure": {"cell": {"a": 7.542, "c": 6.768}, "sites": [["Tl", "1a", 0, 0, 0], ["Sm", "1d", "1/3", "2/3", 0.5], ["Sn", "1f", "2/3", "1/3", 0.5], ["Br", "6l", 0.0108, 0.3728, 0.2564]], "relaxed_in": "r²SCAN+rVV10", "starting_structure": "a calculated one from the Alexandria database"}, "ground_state": {"method": "r²SCAN+rVV10", "program": "our DFT code", "energy_above_hull_meV_per_atom": 59, "magnetic_order_without_4f_moments": "none"}, "notes_on_the_results": {"notes": ["HSE06 puts the conduction bottom at K, so the electrons' masses may differ from these.", "The remaining notes are on the crystal's structure and ground state.", "The ground state's band edges weren't searched for again with spin–orbit coupling, so its gap with that may be too wide."]}, "run_times": {"this_property": ["Our DFT code, r²SCAN+rVV10 single point with band energies, 2 runs (9 atoms, 36 k-points): 9 s (bands at 1 k-point) and 19 s (bands at 24 k-points) on 4 vCPUs (Intel Xeon).", "Our DFT code, r²SCAN+rVV10 single point with band energies, 5 runs (9 atoms, 36 k-points): from 9 s (bands at 91 k-points) to 38 s (bands at 320 k-points) on 16 vCPUs (Intel Xeon), summing to 1.9 min.", "BoltzTraP2, band interpolation and Boltzmann transport (9 atoms, 6 bands, 488 irreducible k-points): 20 s on 4 vCPUs (AMD EPYC).", "Together these used 34 vCPU-minutes."]}}